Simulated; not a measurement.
{"formula": "Y4Mg3Cu", "space_group": "P4/mmm", "property": "magnetic moments under pressure", "method": {"name": "r²SCAN, from cells of slightly less and more volume with the shape and atoms relaxed, at 0 K", "program": "dft", "known_error": "In our tests of r²SCAN on three strongly magnetic metals, the net moment's fall with pressure was within 12% of the measured one in two of them, but three times too small in YFe₂, and in 29 crystals whose d ln m/d ln V was 1 or more, another meta-GGA found no magnetic order in half, and typically differed by a factor of two in the rest."}, "caution": "The crystal's structure or ground state is in some doubt; see the notes after the results.", "values": {"log_moment_slope_with_log_volume": 0.74, "hydrostatic_bulk_modulus_GPa": 48.0}, "structure": {"cell": {"a": 3.639, "c": 15.637}, "sites": [["Y", "2g", 0, 0, 0.1308], ["Y", "2g", 0, 0, 0.3952], ["Mg", "1c", 0.5, 0.5, 0], ["Mg", "2h", 0.5, 0.5, 0.2599], ["Cu", "1d", 0.5, 0.5, 0.5]], "relaxed_in": "r²SCAN", "starting_structure": "a calculated one from the Alexandria database"}, "ground_state": {"method": "r²SCAN", "program": "dft", "energy_above_hull_meV_per_atom": 23, "magnetic_order": "antiferromagnetic", "kind_of_order_is_decided_in_this_method": false}, "notes_on_the_results": {"notes": ["With 2% less and more volume (steps of 0.02 in ln V), and the shape and atoms relaxed, in the same magnetic order, the pressure changes by +0.99 and −0.92 GPa, which is a bulk modulus of 48.0 GPa. Each 1% of volume changes a by 0.25% and c by 0.49%.", "The integral of the spin density's size, which is 0.11 μB per atom, changes by −1.49% when squeezed and by +1.45% when stretched, so d ln m/d ln V is 0.74.", "The remaining notes are on the crystal's structure and ground state.", "The magnetic order is undecided, since the lowest states are too close to rank with confidence. Only some starts reach its moments, and DFT often gives such a metal moments that the real one lacks, so this one's may not be real."]}, "run_times": {"this_property": ["r²SCAN relaxation in a fixed cell, 5 runs (8 atoms, 484 k-points, spin-polarised): from 23 s (1 step) to 56 s (4 steps) on 16 vCPUs (AMD EPYC), summing to 2.7 min."]}}